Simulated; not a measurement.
{"material": "bilayer NbFeTe₄", "family": "van der Waals bilayers", "design": {"layer": "NbFeTe4"}, "joint": "bilayer NbFeTe₄", "method": "Two layers in vacuum, at 0 K, with their atoms and lattice relaxed in r²SCAN+rVV10 (PAW, 500 eV, and 700 eV for the lattice). They are also pressed up to 1.2 Å closer and relaxed again, and the lower minimum is kept. Stiffnesses are those between the layers' centres of mass, with each plane of atoms free to move as a whole, and that for shear is the mean of two directions. The parted layers keep the joint's lattice. Where a crystal has two unlike gaps that alternate, only one is calculated. Band gaps are found on a k-mesh, where any spin–orbit shift is r²SCAN's, and any shift to HSE06 is interpolated from a mesh that may be coarser. Energies and forces have no spin–orbit coupling or dipole correction. No other stacking, magnetic order or charge-density wave is sought.", "check_against_measurements": {"summary": "Against the shear modes of few-layer graphene, hBN and 18 stacks of chalcogenides, measured by Raman scattering or pump and probe, the mean shear stiffness was 38% off in a change between two of them, and it met the check's bar only without Bi₂Te₃ (Zhao et al., 2014), which had been set aside beforehand. It was too low in every case, and by 26 to 62% in the tellurides, among them MnBi₂Te₄ (Bartram et al., 2022), the only magnet or ternary, and one crystal's softer direction was threefold off (Froehlicher et al., 2017). Against breathing modes the normal stiffness was too low in 17 of 20 crystals, and most of its error is from Bi₂Te₃ and MnBi₂Te₄, whose measurements others contradict. The gap was 0.15 Å wider on average than 26 bulk crystals' (Crystallography Open Database), or 0.08 Å without the four whose outermost atoms are pnictogens. The work of separation missed its bar, and at 0.19 J/m² off in a change did no better than predicting none.", "properties": {"shear stiffness": {"bar": "met", "least_change_taken_as_resolved": "40%"}, "normal stiffness": {"bar": "missed, with an error in a change of 76% on all 20 crystals, against a bar of 28%, and 104% for predicting no change", "least_change_taken_as_resolved": "80%"}, "gap between the layers": {"bar": "missed, with an error in a change of 0.33 Å, against a bar of 0.15, and 0.64 for predicting no change", "least_change_taken_as_resolved": "0.35 Å"}}, "failed": {"work of separation": "an error in a change of 0.19 J/m², against a bar of 0.10 and 0.19 for predicting no change"}}, "start": "The layers began as they lie in a library's structure of the crystal, which a learned potential had relaxed. The library doesn't list that structure as measured. Their gap began at 2.89 Å. Once relaxed, they were pressed 1.2 Å closer and relaxed again, which led to the same energy, within 0.002 J/m².", "spins": "The spins began parallel. The cell's moment is 3.75 μB.", "k_mesh": [15, 5], "values": {"normal_stiffness_GPa_per_nm": 52.9, "breathing_mode_per_cm": 24.9, "breathing_mode_share_of_rigid_motion": 1.0, "shear_stiffness_GPa_per_nm": 19.3, "shear_modes_per_cm": [12.4, 17.3], "gap_between_outermost_nuclei_angstrom": 2.783, "nearest_atoms": "Te–Te", "nearest_distance_angstrom": 3.8, "work_of_separation_J_per_m2": 0.369, "rigid_pull_angstrom_and_J_per_m2": [[-0.3645, 0.0532], [-0.1845, 0.0114], [-0.0045, 0.0], [0.1755, 0.0075], [0.3555, 0.0264], [0.5355, 0.0518], [0.7155, 0.0802], [0.8955, 0.1092], [1.0755, 0.1372]], "one_layer_as_it_lies_in_the_joint": {"method": "HSE06 without spin–orbit coupling", "band_gap_eV": 0}, "bilayer": {"method": "r²SCAN+rVV10, as HSE06 gave no result, without spin–orbit coupling", "band_gap_eV": 0}}, "structure_before_relaxing": {"lattice_angstrom": [[3.6166, 0.0, 0.0], [0.0, 12.61, 0.0], [0.0, 0.0, 25.92]], "symbols": ["Nb", "Te", "Fe", "Te", "Te", "Te", "Nb", "Te", "Te", "Te", "Fe", "Te", "Nb", "Te", "Fe", "Te", "Te", "Te", "Te", "Te", "Nb", "Fe", "Te", "Te"], "positions_angstrom": [[1.808, 0.711, 9.603], [0.0, 11.73, 8.056], [0.0, 3.05, 9.409], [0.0, 1.524, 11.513], [1.808, 10.744, 11.02], [1.808, 2.491, 7.601], [0.0, 9.159, 9.441], [1.808, 4.41, 10.735], [0.0, 5.439, 8.253], [1.808, 8.355, 7.523], [1.808, 6.793, 9.591], [0.0, 7.34, 11.401], [0.0, 11.899, 16.486], [0.0, 10.119, 14.484], [1.808, 9.56, 16.292], [1.808, 11.086, 18.397], [0.0, 1.866, 17.903], [1.808, 0.88, 14.939], [0.0, 8.2, 17.618], [1.808, 7.171, 15.136], [1.808, 3.451, 16.324], [0.0, 5.817, 16.474], [1.808, 5.27, 18.284], [0.0, 4.255, 14.407]], "layer": [0, 0, 0, 0, 0, 0, 0, 0, 0, 0, 0, 0, 1, 1, 1, 1, 1, 1, 1, 1, 1, 1, 1, 1]}, "structure": {"lattice_angstrom": [[3.6481, 0.0, 0.0], [0.0, 12.5105, 0.0], [0.0, 0.0, 25.92]], "symbols": ["Nb", "Te", "Fe", "Te", "Te", "Te", "Nb", "Te", "Te", "Te", "Fe", "Te", "Nb", "Te", "Fe", "Te", "Te", "Te", "Te", "Te", "Nb", "Fe", "Te", "Te"], "positions_angstrom": [[1.824, 0.697, 9.644], [0.0, 11.676, 8.069], [0.0, 3.065, 9.47], [0.0, 1.449, 11.551], [1.824, 10.68, 11.1], [1.824, 2.5, 7.662], [0.0, 9.145, 9.542], [1.824, 4.377, 10.833], [0.0, 5.455, 8.269], [1.824, 8.415, 7.615], [1.824, 6.768, 9.653], [0.0, 7.302, 11.483], [0.0, 11.816, 16.391], [0.0, 10.003, 14.423], [1.824, 9.446, 16.238], [1.824, 11.069, 18.309], [0.0, 1.849, 17.849], [1.824, 0.816, 14.828], [0.0, 8.13, 17.602], [1.824, 7.066, 15.032], [1.824, 3.35, 16.239], [0.0, 5.747, 16.391], [1.824, 5.18, 18.199], [0.0, 4.125, 14.333]], "layer": [0, 0, 0, 0, 0, 0, 0, 0, 0, 0, 0, 0, 1, 1, 1, 1, 1, 1, 1, 1, 1, 1, 1, 1]}, "run_times": ["r²SCAN+rVV10 relaxation of the lattice in the DFT code, 2 runs (24 atoms): 1,534 to 3,147 s each on 16 vCPUs (AMD EPYC).", "r²SCAN+rVV10 relaxation, 2 runs (12 to 24 atoms): 123 to 431 s each on 16 vCPUs (AMD EPYC, Intel Xeon).", "a step, with no result: 462 s on 16 vCPUs (Intel Xeon).", "r²SCAN+rVV10 relaxation of the lattice in the DFT code, 4 runs (24 atoms): 1,163 to 5,115 s each on 16 vCPUs (AMD EPYC).", "r²SCAN+rVV10 relaxation, 3 runs (12 to 24 atoms): 297 to 681 s each on 16 vCPUs (AMD EPYC).", "r²SCAN+rVV10 single points, 78 runs (24 atoms): 234 to 1,200 s each on 16 vCPUs (AMD EPYC, Intel Xeon).", "r²SCAN+rVV10 band edges, 4 runs (12 to 24 atoms): 41 to 443 s each on 16 vCPUs (AMD EPYC).", "HSE06 band edges (12 atoms): 2,164 s on 16 vCPUs (AMD EPYC).", "r²SCAN+rVV10 single points, 29 runs (24 atoms): 116 to 403 s each on 16 vCPUs (AMD EPYC, Intel Xeon).", "a step, with no result as it passed its time limit: 28,804 s on 16 vCPUs (AMD EPYC)."]}